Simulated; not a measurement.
{"material": "amorphous Al₀.₈Hf₀.₂O₀.₉₇N₀.₄₂ on GaN", "family": "amorphous insulators on GaN and silicon carbide", "design": {"channel": "GaN", "host": "Al", "guest": "Hf", "share": 0.2, "nitrogen": 0.3}, "what": "one periodic stack of amorphous Al₀.₈Hf₀.₂O₀.₉₇N₀.₄₂ and GaN(0001), with two interfaces", "formula": "Al43Ga120Hf11H18N145O58", "method": "Quenched from the melt with the learned potential PET-MAD, and partly relaxed in r²SCAN with the channel's inner planes held. The barriers use this stack's line-up, HSE06 edges for the channel, and dielectric-dependent PBE0 edges for the vibrating glass. The channel is two mirrored halves, whose backs are capped with hydrogen and face each other across a gap.", "check_against_measurements": {"summary": "Barriers for holes were compared with 18 photoemission values from three groups, mostly of simple oxides on GaN. A change of insulator within one group's values was 0.63 eV off, against 1.03 eV for predicting no change, but among the metal oxides alone it was hardly better than predicting no change. Barriers for electrons failed the same check (1.6 eV off, no better than no change), and oxynitrides, the interface's own dipole and the other properties are unchecked.", "properties": {"barrier for holes": {"bar": "missed, with an error in a change of 0.63 eV, where 0.5 was allowed and predicting no change gives 1.03", "least_change_taken_as_resolved": "0.65 eV"}}, "failed": {"barrier for electrons": "an error in a change of 1.63 eV, against a bar of 0.50 and 1.60 for predicting no change"}}, "known_limit": "Against 12 measured cases on GaN and SiC, ten of this method's conduction edges were within about 0.8 eV, as often high as low. MgO's was about 3 eV too low, and that of an oxide of Al and Ti 1.5 eV too high. So a change in the barrier for electrons between insulators was no better than predicting none.", "caveats": ["By our own rule, a cell is partly crystallised if its cations' strongest Bragg peak is over half a perfect crystal's. Glassy ones have 0.15 to 0.4 of it, and some lie between.", "The hybrid's gaps of these glasses can miss those of real films by about 2 eV either way. Silica's is 9.9 eV against a measured 8.9 (Afanas'ev and Stesmans, 2000), and MgO's barriers on GaN are 2.3 eV for holes and 0.1 for electrons, against a measured 1.2 and 2.8 (Supardan and colleagues, 2019)."], "against_photoemission": "This very pair wasn't compared. In the check's Al₂O₃ on GaN, the insulator's conduction edge over the channel's valence edge is 0.13 eV above the median of 3 series of measurements (whose values span 0.8 eV), and the barrier for holes is within 0.1 eV of the median of 2 series of measurements (whose values span 0.8 eV). Nitrogen moves the valence edge, and this design may miss by another amount.", "quench_ps": 13.8, "partly_crystallised": false, "strongest_bragg_peak_of_the_cations": 0.219, "barriers_ev": {"electrons": 1.69, "holes": 0.288}, "r2scan_gap_at_one_k_point_ev": 1.398, "largest_force_left_ev_angstrom": 0.094, "structure_from_learned_potential": {"lattice_angstrom": [[9.567, 5.524, 0.0], [-9.567, 5.524, 0.0], [0.0, 0.0, 46.126]], "sites_fractional": [["Ga", 1.0, 0.4959, 0.606], ["Ga", 0.1746, 0.8373, 0.6074], ["Ga", 0.0059, 0.0032, 0.6069], ["Ga", 0.1691, 0.337, 0.6072], ["Ga", 0.3318, 0.6634, 0.6137], ["Ga", 0.3423, 0.1705, 0.6089], ["Ga", 0.5068, 0.5036, 0.6095], ["Ga", 0.6765, 0.8355, 0.6055], ["Ga", 0.5064, 0.0061, 0.6092], ["Ga", 0.6717, 0.3355, 0.6076], ["Ga", 0.8454, 0.6731, 0.613], ["Ga", 0.8343, 0.1656, 0.6047], ["N", 0.1698, 0.6658, 0.5958], ["N", 0.3405, 0.0036, 0.5941], ["N", 0.1746, 0.1712, 0.5944], ["N", 0.3384, 0.5045, 0.5958], ["N", 0.5024, 0.8325, 0.5961], ["N", 0.5057, 0.3363, 0.5939], ["N", 0.6776, 0.6687, 0.5956], ["N", 0.8392, 0.0024, 0.5924], ["N", 0.6699, 0.1695, 0.5934], ["N", 0.8362, 0.5049, 0.5952], ["N", 0.0058, 0.8347, 0.5943], ["N", 0.0016, 0.332, 0.5925], ["Ga", 0.1684, 0.667, 0.5526], ["Ga", 0.3345, 0.001, 0.552], ["Ga", 0.1682, 0.1674, 0.552], ["Ga", 0.3348, 0.5017, 0.5529], ["Ga", 0.4991, 0.8326, 0.553], ["Ga", 0.5002, 0.3335, 0.5521], ["Ga", 0.6687, 0.666, 0.5527], ["Ga", 0.8342, 0.0001, 0.5507], ["Ga", 0.6661, 0.1668, 0.5514], ["Ga", 0.8331, 0.5014, 0.5524], ["Ga", 0.9998, 0.8324, 0.5523], ["Ga", 0.0006, 0.3332, 0.5508], ["N", 0.0, 0.5, 0.5381], ["N", 0.1667, 0.8333, 0.5381], ["N", 0.0, 0.0, 0.5381], ["N", 0.1667, 0.3333, 0.5381], ["N", 0.3333, 0.6667, 0.5381], ["N", 0.3333, 0.1667, 0.5381], ["N", 0.5, 0.5, 0.5381], ["N", 0.6667, 0.8333, 0.5381], ["N", 0.5, 0.0, 0.5381], ["N", 0.6667, 0.3333, 0.5381], ["N", 0.8333, 0.6667, 0.5381], ["N", 0.8333, 0.1667, 0.5381], ["Ga", 0.0, 0.5, 0.4957], ["Ga", 0.1667, 0.8333, 0.4957], ["Ga", 0.0, 0.0, 0.4957], ["Ga", 0.1667, 0.3333, 0.4957], ["Ga", 0.3333, 0.6667, 0.4957], ["Ga", 0.3333, 0.1667, 0.4957], ["Ga", 0.5, 0.5, 0.4957], ["Ga", 0.6667, 0.8333, 0.4957], ["Ga", 0.5, 0.0, 0.4957], ["Ga", 0.6667, 0.3333, 0.4957], ["Ga", 0.8333, 0.6667, 0.4957], ["Ga", 0.8333, 0.1667, 0.4957], ["N", 0.1667, 0.6667, 0.4818], ["N", 0.3333, 1.0, 0.4818], ["N", 0.1667, 0.1667, 0.4818], ["N", 0.3333, 0.5, 0.4818], ["N", 0.5, 0.8333, 0.4818], ["N", 0.5, 0.3333, 0.4818], ["N", 0.6667, 0.6667, 0.4818], ["N", 0.8333, 1.0, 0.4818], ["N", 0.6667, 0.1667, 0.4818], ["N", 0.8333, 0.5, 0.4818], ["N", 0.0, 0.8333, 0.4818], ["N", 1.0, 0.3333, 0.4818], ["Ga", 0.1667, 0.6667, 0.4394], ["Ga", 0.3333, 1.0, 0.4394], ["Ga", 0.1667, 0.1667, 0.4394], ["Ga", 0.3333, 0.5, 0.4394], ["Ga", 0.5, 0.8333, 0.4394], ["Ga", 0.5, 0.3333, 0.4394], ["Ga", 0.6667, 0.6667, 0.4394], ["Ga", 0.8333, 1.0, 0.4394], ["Ga", 0.6667, 0.1667, 0.4394], ["Ga", 0.8333, 0.5, 0.4394], ["Ga", 0.0, 0.8333, 0.4394], ["Ga", 1.0, 0.3333, 0.4394], ["N", 0.0, 0.5, 0.4255], ["N", 0.1667, 0.8333, 0.4255], ["N", 0.0, 0.0, 0.4255], ["N", 0.1667, 0.3333, 0.4255], ["N", 0.3333, 0.6667, 0.4255], ["N", 0.3333, 0.1667, 0.4255], ["N", 0.5, 0.5, 0.4255], ["N", 0.6667, 0.8333, 0.4255], ["N", 0.5, 0.0, 0.4255], ["N", 0.6667, 0.3333, 0.4255], ["N", 0.8333, 0.6667, 0.4255], ["N", 0.8333, 0.1667, 0.4255], ["Ga", 0.0, 0.5, 0.3831], ["Ga", 0.1667, 0.8333, 0.3831], ["Ga", 0.0, 0.0, 0.3831], ["Ga", 0.1667, 0.3333, 0.3831], ["Ga", 0.3333, 0.6667, 0.3831], ["Ga", 0.3333, 0.1667, 0.3831], ["Ga", 0.5, 0.5, 0.3831], ["Ga", 0.6667, 0.8333, 0.3831], ["Ga", 0.5, 0.0, 0.3831], ["Ga", 0.6667, 0.3333, 0.3831], ["Ga", 0.8333, 0.6667, 0.3831], ["Ga", 0.8333, 0.1667, 0.3831], ["N", 0.1667, 0.6667, 0.3692], ["N", 0.3333, 1.0, 0.3692], ["N", 0.1667, 0.1667, 0.3692], ["N", 0.3333, 0.5, 0.3692], ["N", 0.5, 0.8333, 0.3692], ["N", 0.5, 0.3333, 0.3692], ["N", 0.6667, 0.6667, 0.3692], ["N", 0.8333, 1.0, 0.3692], ["N", 0.6667, 0.1667, 0.3692], ["N", 0.8333, 0.5, 0.3692], ["N", 0.0, 0.8333, 0.3692], ["N", 1.0, 0.3333, 0.3692], ["H", 0.3333, 1.0, 0.3471], ["H", 0.1667, 0.1667, 0.3471], ["H", 0.3333, 0.5, 0.3471], ["H", 0.5, 0.8333, 0.3471], ["H", 0.6667, 0.6667, 0.3471], ["H", 0.6667, 0.1667, 0.3471], ["H", 0.8333, 0.5, 0.3471], ["H", 0.0, 0.8333, 0.3471], ["H", 1.0, 0.3333, 0.3471], ["Ga", 0.9953, 0.4962, 0.9984], ["Ga", 0.1636, 0.8347, 0.9996], ["Ga", 0.9927, 0.9983, 0.0026], ["Ga", 0.1593, 0.3321, 0.0016], ["Ga", 0.33, 0.6676, 0.0045], ["Ga", 0.3299, 0.1678, 0.0002], ["Ga", 0.4941, 0.4976, 0.0029], ["Ga", 0.6653, 0.8346, 0.0043], ["Ga", 0.4982, 0.0013, 0.9993], ["Ga", 0.6666, 0.3315, 0.999], ["Ga", 0.828, 0.6595, 0.9975], ["Ga", 0.8299, 0.1657, 0.9975], ["N", 0.1614, 0.6677, 0.0142], ["N", 0.3302, 0.0015, 0.0132], ["N", 0.1637, 0.1657, 0.0138], ["N", 0.3267, 0.4977, 0.0156], ["N", 0.4969, 0.8363, 0.0153], ["N", 0.4984, 0.3313, 0.0131], ["N", 0.6643, 0.6636, 0.0142], ["N", 0.8299, 0.0034, 0.0153], ["N", 0.665, 0.1658, 0.0133], ["N", 0.8306, 0.4972, 0.0135], ["N", 0.9948, 0.8296, 0.0133], ["N", 0.9932, 0.3296, 0.0141], ["Ga", 0.1646, 0.6664, 0.0566], ["Ga", 0.3331, 0.9999, 0.0561], ["Ga", 0.1667, 0.1667, 0.0566], ["Ga", 0.3322, 0.4993, 0.0575], ["Ga", 0.4998, 0.8348, 0.0573], ["Ga", 0.5006, 0.3325, 0.0563], ["Ga", 0.6676, 0.6661, 0.0567], ["Ga", 0.8334, 0.002, 0.0571], ["Ga", 0.6673, 0.1668, 0.0557], ["Ga", 0.8333, 0.4997, 0.0557], ["Ga", 0.9991, 0.8319, 0.056], ["Ga", 0.9983, 0.3327, 0.0561], ["N", 0.0, 0.5, 0.0702], ["N", 0.1667, 0.8333, 0.0702], ["N", 0.0, 0.0, 0.0702], ["N", 0.1667, 0.3333, 0.0702], ["N", 0.3333, 0.6667, 0.0702], ["N", 0.3333, 0.1667, 0.0702], ["N", 0.5, 0.5, 0.0702], ["N", 0.6667, 0.8333, 0.0702], ["N", 0.5, 0.0, 0.0702], ["N", 0.6667, 0.3333, 0.0702], ["N", 0.8333, 0.6667, 0.0702], ["N", 0.8333, 0.1667, 0.0702], ["Ga", 0.0, 0.5, 0.1126], ["Ga", 0.1667, 0.8333, 0.1126], ["Ga", 0.0, 0.0, 0.1126], ["Ga", 0.1667, 0.3333, 0.1126], ["Ga", 0.3333, 0.6667, 0.1126], ["Ga", 0.3333, 0.1667, 0.1126], ["Ga", 0.5, 0.5, 0.1126], ["Ga", 0.6667, 0.8333, 0.1126], ["Ga", 0.5, 0.0, 0.1126], ["Ga", 0.6667, 0.3333, 0.1126], ["Ga", 0.8333, 0.6667, 0.1126], ["Ga", 0.8333, 0.1667, 0.1126], ["N", 0.1667, 0.6667, 0.1265], ["N", 0.3333, 1.0, 0.1265], ["N", 0.1667, 0.1667, 0.1265], ["N", 0.3333, 0.5, 0.1265], ["N", 0.5, 0.8333, 0.1265], ["N", 0.5, 0.3333, 0.1265], ["N", 0.6667, 0.6667, 0.1265], ["N", 0.8333, 1.0, 0.1265], ["N", 0.6667, 0.1667, 0.1265], ["N", 0.8333, 0.5, 0.1265], ["N", 0.0, 0.8333, 0.1265], ["N", 1.0, 0.3333, 0.1265], ["Ga", 0.1667, 0.6667, 0.1689], ["Ga", 0.3333, 1.0, 0.1689], ["Ga", 0.1667, 0.1667, 0.1689], ["Ga", 0.3333, 0.5, 0.1689], ["Ga", 0.5, 0.8333, 0.1689], ["Ga", 0.5, 0.3333, 0.1689], ["Ga", 0.6667, 0.6667, 0.1689], ["Ga", 0.8333, 1.0, 0.1689], ["Ga", 0.6667, 0.1667, 0.1689], ["Ga", 0.8333, 0.5, 0.1689], ["Ga", 0.0, 0.8333, 0.1689], ["Ga", 1.0, 0.3333, 0.1689], ["N", 0.0, 0.5, 0.1828], ["N", 0.1667, 0.8333, 0.1828], ["N", 0.0, 0.0, 0.1828], ["N", 0.1667, 0.3333, 0.1828], ["N", 0.3333, 0.6667, 0.1828], ["N", 0.3333, 0.1667, 0.1828], ["N", 0.5, 0.5, 0.1828], ["N", 0.6667, 0.8333, 0.1828], ["N", 0.5, 0.0, 0.1828], ["N", 0.6667, 0.3333, 0.1828], ["N", 0.8333, 0.6667, 0.1828], ["N", 0.8333, 0.1667, 0.1828], ["Ga", 0.0, 0.5, 0.2252], ["Ga", 0.1667, 0.8333, 0.2252], ["Ga", 0.0, 0.0, 0.2252], ["Ga", 0.1667, 0.3333, 0.2252], ["Ga", 0.3333, 0.6667, 0.2252], ["Ga", 0.3333, 0.1667, 0.2252], ["Ga", 0.5, 0.5, 0.2252], ["Ga", 0.6667, 0.8333, 0.2252], ["Ga", 0.5, 0.0, 0.2252], ["Ga", 0.6667, 0.3333, 0.2252], ["Ga", 0.8333, 0.6667, 0.2252], ["Ga", 0.8333, 0.1667, 0.2252], ["N", 0.1667, 0.6667, 0.2391], ["N", 0.3333, 1.0, 0.2391], ["N", 0.1667, 0.1667, 0.2391], ["N", 0.3333, 0.5, 0.2391], ["N", 0.5, 0.8333, 0.2391], ["N", 0.5, 0.3333, 0.2391], ["N", 0.6667, 0.6667, 0.2391], ["N", 0.8333, 1.0, 0.2391], ["N", 0.6667, 0.1667, 0.2391], ["N", 0.8333, 0.5, 0.2391], ["N", 0.0, 0.8333, 0.2391], ["N", 1.0, 0.3333, 0.2391], ["H", 0.3333, 1.0, 0.2612], ["H", 0.1667, 0.1667, 0.2612], ["H", 0.3333, 0.5, 0.2612], ["H", 0.5, 0.8333, 0.2612], ["H", 0.6667, 0.6667, 0.2612], ["H", 0.6667, 0.1667, 0.2612], ["H", 0.8333, 0.5, 0.2612], ["H", 0.0, 0.8333, 0.2612], ["H", 1.0, 0.3333, 0.2612], ["O", 0.491, 0.5997, 0.8055], ["O", 0.0866, 0.5653, 0.6938], ["N", 0.0355, 0.3473, 0.7367], ["N", 0.9044, 0.8313, 0.7138], ["Al", 0.2709, 0.2405, 0.8442], ["N", 0.535, 0.4948, 0.7593], ["Al", 0.6725, 0.1789, 0.6691], ["N", 0.0311, 0.4967, 0.9586], ["O", 0.4541, 0.4963, 0.9631], ["O", 0.995, 0.1713, 0.6858], ["Al", 0.4766, 0.2213, 0.8229], ["Hf", 0.9318, 0.934, 0.8247], ["N", 0.9696, 0.5846, 0.8228], ["N", 0.3583, 0.183, 0.6508], ["Al", 0.1696, 0.296, 0.7311], ["Al", 0.7363, 0.8258, 0.7193], ["Al", 0.5689, 0.2646, 0.7227], ["O", 0.785, 0.618, 0.7807], ["Al", 0.3118, 0.3411, 0.9453], ["N", 0.3564, 0.6927, 0.6546], ["O", 0.139, 0.9703, 0.91], ["O", 0.3179, 0.3913, 0.9093], ["Al", 0.2067, 0.7892, 0.742], ["O", 0.2433, 0.3524, 0.7654], ["N", 0.8275, 0.6469, 0.9564], ["Al", 0.8102, 0.6719, 0.6914], ["N", 0.7417, 0.8332, 0.8072], ["Al", 0.0548, 0.9776, 0.877], ["O", 0.6777, 0.9779, 0.9117], ["O", 0.8318, 0.1016, 0.763], ["Hf", 0.9691, 0.8331, 0.9395], ["O", 0.5004, 0.1312, 0.9129], ["Al", 0.3923, 0.4323, 0.787], ["O", 0.5361, 0.1334, 0.6975], ["N", 0.3769, 0.8583, 0.7652], ["O", 0.6129, 0.8212, 0.8654], ["O", 0.6301, 0.3281, 0.801], ["Hf", 0.4713, 0.5077, 0.7174], ["O", 0.18, 0.5632, 0.863], ["N", 0.1718, 0.8322, 0.9566], ["N", 0.9999, 0.0058, 0.6477], ["Al", 0.7857, 0.9725, 0.9432], ["Al", 0.7199, 0.9516, 0.7823], ["O", 0.4159, 0.5437, 0.8636], ["O", 0.1733, 0.8121, 0.8525], ["Al", 0.0096, 0.3324, 0.9436], ["O", 0.6084, 0.2068, 0.8468], ["O", 0.7455, 0.9652, 0.6979], ["N", 0.5248, 0.0102, 0.6509], ["O", 0.6336, 0.0291, 0.803], ["Al", 0.9829, 0.6766, 0.8563], ["Hf", 0.1854, 0.1855, 0.6686], ["Al", 0.5036, 0.6908, 0.8384], ["O", 0.8248, 0.155, 0.6463], ["O", 0.9312, 0.8049, 0.8613], ["O", 0.3407, 0.6832, 0.9632], ["N", 0.8296, 0.1617, 0.9549], ["Al", 0.4569, 0.7706, 0.7447], ["Al", 0.9574, 0.5675, 0.6693], ["O", 0.2823, 0.3353, 0.7022], ["O", 0.044, 0.6459, 0.7553], ["O", 0.6478, 0.662, 0.7], ["O", 0.9725, 0.1364, 0.8128], ["Al", 0.5188, 0.8257, 0.8985], ["Al", 0.9872, 0.2022, 0.8497], ["Al", 0.0546, 0.4852, 0.831], ["Al", 0.0748, 0.9709, 0.7257], ["Al", 0.2288, 0.4469, 0.8821], ["O", 0.5412, 0.3761, 0.6996], ["N", 0.9102, 0.3164, 0.8497], ["O", 0.9493, 0.9711, 0.9633], ["Al", 0.3542, 0.0309, 0.7668], ["O", 0.4037, 0.7831, 0.8318], ["N", 0.3717, 0.6279, 0.7197], ["N", 0.1563, 0.0551, 0.8442], ["O", 0.7255, 0.3733, 0.7433], ["O", 0.8927, 0.352, 0.7859], ["Al", 0.043, 0.8805, 0.6641], ["N", 0.8291, 0.2776, 0.6957], ["O", 0.6474, 0.8297, 0.9644], ["O", 0.1524, 0.3149, 0.9604], ["N", 0.9235, 0.0348, 0.8669], ["O", 0.1868, 0.8654, 0.6477], ["N", 0.9021, 0.6938, 0.6548], ["Al", 0.4955, 0.5269, 0.897], ["Al", 0.4927, 0.6728, 0.9516], ["Al", 0.525, 0.8466, 0.6542], ["O", 0.1353, 0.3273, 0.6469], ["O", 0.3633, 0.8268, 0.8947], ["O", 0.0415, 0.851, 0.8027], ["Al", 0.6627, 0.4396, 0.7707], ["O", 0.9688, 0.4506, 0.6454], ["Al", 0.1974, 0.9387, 0.8254], ["O", 0.0592, 0.115, 0.7379], ["Hf", 0.9301, 0.4545, 0.728], ["N", 0.5103, 0.6775, 0.9147], ["O", 0.4553, 0.1889, 0.7513], ["Al", 0.9241, 0.3985, 0.8869], ["O", 0.5297, 0.4926, 0.648], ["O", 0.4235, 0.2591, 0.8606], ["O", 0.1866, 0.9374, 0.7496], ["O", 0.8485, 0.5407, 0.6998], ["O", 0.3209, 0.1829, 0.9568], ["O", 0.4992, 0.0347, 0.9595], ["N", 0.1746, 0.0151, 0.6919], ["Al", 0.8456, 0.0099, 0.6629], ["Hf", 0.0348, 0.291, 0.7808], ["Al", 0.7264, 0.4853, 0.9362], ["N", 0.6356, 0.8101, 0.7535], ["Al", 0.6674, 0.1748, 0.9383], ["O", 0.6611, 0.3156, 0.6488], ["Al", 0.2826, 0.7488, 0.8618], ["O", 0.7644, 0.299, 0.9073], ["O", 0.3679, 0.299, 0.8113], ["O", 0.6757, 0.3305, 0.9581], ["Al", 0.651, 0.6792, 0.7812], ["Hf", 0.5861, 0.2853, 0.885], ["O", 0.8405, 0.879, 0.9161], ["N", 0.37, 0.0323, 0.8078], ["Hf", 0.3451, 0.9994, 0.6761], ["O", 0.167, 0.3031, 0.8586], ["Al", 0.1775, 0.6671, 0.9528], ["Al", 0.5236, 0.345, 0.6615], ["Hf", 0.3224, 0.02, 0.935], ["Al", 0.2748, 0.6613, 0.6906], ["Hf", 0.7525, 0.2443, 0.8157], ["Al", 0.4462, 0.9149, 0.8042], ["N", 0.614, 0.4603, 0.9055], ["O", 0.284, 0.8239, 0.7058], ["O", 0.942, 0.5664, 0.8867], ["O", 0.0565, 0.3761, 0.9059], ["O", 0.6888, 0.8633, 0.6464], ["Al", 0.9739, 0.3067, 0.6645], ["Hf", 0.877, 0.1523, 0.7211], ["Al", 0.7688, 0.9214, 0.8854], ["Al", 0.9634, 0.6698, 0.7896], ["O", 0.1503, 0.4401, 0.8081]]}, "structure_after_r2scan": {"lattice_angstrom": [[9.567, 5.524, 0.0], [-9.567, 5.524, 0.0], [0.0, 0.0, 46.126]], "sites_fractional": [["Ga", 0.0, 0.4968, 0.6062], ["Ga", 0.1737, 0.8382, 0.6078], ["Ga", 0.0055, 0.0037, 0.6071], ["Ga", 0.1687, 0.3377, 0.6074], ["Ga", 0.3341, 0.6668, 0.6141], ["Ga", 0.3417, 0.1713, 0.609], ["Ga", 0.507, 0.5043, 0.6092], ["Ga", 0.6754, 0.8362, 0.6057], ["Ga", 0.5065, 0.0056, 0.6095], ["Ga", 0.671, 0.3357, 0.6076], ["Ga", 0.8455, 0.6736, 0.6128], ["Ga", 0.8344, 0.1664, 0.6049], ["N", 0.17, 0.6669, 0.5961], ["N", 0.3404, 0.0039, 0.5944], ["N", 0.1742, 0.1721, 0.5944], ["N", 0.3383, 0.5055, 0.596], ["N", 0.5023, 0.8332, 0.5957], ["N", 0.5057, 0.3367, 0.5938], ["N", 0.6775, 0.6699, 0.5955], ["N", 0.8388, 0.0031, 0.5925], ["N", 0.6698, 0.1699, 0.5935], ["N", 0.836, 0.5049, 0.5951], ["N", 0.0056, 0.8354, 0.5942], ["N", 0.0015, 0.333, 0.5927], ["Ga", 0.1684, 0.6672, 0.5529], ["Ga", 0.3345, 0.0011, 0.5523], ["Ga", 0.1682, 0.1676, 0.5522], ["Ga", 0.3346, 0.5019, 0.5531], ["Ga", 0.499, 0.8328, 0.553], ["Ga", 0.5003, 0.3335, 0.5521], ["Ga", 0.6688, 0.6664, 0.5528], ["Ga", 0.8342, 0.0002, 0.5509], ["Ga", 0.666, 0.1668, 0.5516], ["Ga", 0.833, 0.5015, 0.5525], ["Ga", 0.9999, 0.8326, 0.5523], ["Ga", 0.0005, 0.3333, 0.551], ["N", 0.0, 0.5, 0.5381], ["N", 0.1667, 0.8333, 0.5381], ["N", 0.0, 0.0, 0.5381], ["N", 0.1667, 0.3333, 0.5381], ["N", 0.3333, 0.6667, 0.5381], ["N", 0.3333, 0.1667, 0.5381], ["N", 0.5, 0.5, 0.5381], ["N", 0.6667, 0.8333, 0.5381], ["N", 0.5, 0.0, 0.5381], ["N", 0.6667, 0.3333, 0.5381], ["N", 0.8333, 0.6667, 0.5381], ["N", 0.8333, 0.1667, 0.5381], ["Ga", 0.0, 0.5, 0.4957], ["Ga", 0.1667, 0.8333, 0.4957], ["Ga", 0.0, 0.0, 0.4957], ["Ga", 0.1667, 0.3333, 0.4957], ["Ga", 0.3333, 0.6667, 0.4957], ["Ga", 0.3333, 0.1667, 0.4957], ["Ga", 0.5, 0.5, 0.4957], ["Ga", 0.6667, 0.8333, 0.4957], ["Ga", 0.5, 0.0, 0.4957], ["Ga", 0.6667, 0.3333, 0.4957], ["Ga", 0.8333, 0.6667, 0.4957], ["Ga", 0.8333, 0.1667, 0.4957], ["N", 0.1667, 0.6667, 0.4818], ["N", 0.3333, 1.0, 0.4818], ["N", 0.1667, 0.1667, 0.4818], ["N", 0.3333, 0.5, 0.4818], ["N", 0.5, 0.8333, 0.4818], ["N", 0.5, 0.3333, 0.4818], ["N", 0.6667, 0.6667, 0.4818], ["N", 0.8333, 1.0, 0.4818], ["N", 0.6667, 0.1667, 0.4818], ["N", 0.8333, 0.5, 0.4818], ["N", 0.0, 0.8333, 0.4818], ["N", 1.0, 0.3333, 0.4818], ["Ga", 0.1667, 0.6667, 0.4394], ["Ga", 0.3333, 1.0, 0.4394], ["Ga", 0.1667, 0.1667, 0.4394], ["Ga", 0.3333, 0.5, 0.4394], ["Ga", 0.5, 0.8333, 0.4394], ["Ga", 0.5, 0.3333, 0.4394], ["Ga", 0.6667, 0.6667, 0.4394], ["Ga", 0.8333, 1.0, 0.4394], ["Ga", 0.6667, 0.1667, 0.4394], ["Ga", 0.8333, 0.5, 0.4394], ["Ga", 0.0, 0.8333, 0.4394], ["Ga", 1.0, 0.3333, 0.4394], ["N", 0.0, 0.5, 0.4255], ["N", 0.1667, 0.8333, 0.4255], ["N", 0.0, 0.0, 0.4255], ["N", 0.1667, 0.3333, 0.4255], ["N", 0.3333, 0.6667, 0.4255], ["N", 0.3333, 0.1667, 0.4255], ["N", 0.5, 0.5, 0.4255], ["N", 0.6667, 0.8333, 0.4255], ["N", 0.5, 0.0, 0.4255], ["N", 0.6667, 0.3333, 0.4255], ["N", 0.8333, 0.6667, 0.4255], ["N", 0.8333, 0.1667, 0.4255], ["Ga", 0.0, 0.5, 0.3831], ["Ga", 0.1667, 0.8333, 0.3831], ["Ga", 0.0, 0.0, 0.3831], ["Ga", 0.1667, 0.3333, 0.3831], ["Ga", 0.3333, 0.6667, 0.3831], ["Ga", 0.3333, 0.1667, 0.3831], ["Ga", 0.5, 0.5, 0.3831], ["Ga", 0.6667, 0.8333, 0.3831], ["Ga", 0.5, 0.0, 0.3831], ["Ga", 0.6667, 0.3333, 0.3831], ["Ga", 0.8333, 0.6667, 0.3831], ["Ga", 0.8333, 0.1667, 0.3831], ["N", 0.1667, 0.6667, 0.3692], ["N", 0.3333, 1.0, 0.3692], ["N", 0.1667, 0.1667, 0.3692], ["N", 0.3333, 0.5, 0.3692], ["N", 0.5, 0.8333, 0.3692], ["N", 0.5, 0.3333, 0.3692], ["N", 0.6667, 0.6667, 0.3692], ["N", 0.8333, 1.0, 0.3692], ["N", 0.6667, 0.1667, 0.3692], ["N", 0.8333, 0.5, 0.3692], ["N", 0.0, 0.8333, 0.3692], ["N", 1.0, 0.3333, 0.3692], ["H", 0.3333, 1.0, 0.3471], ["H", 0.1667, 0.1667, 0.3471], ["H", 0.3333, 0.5, 0.3471], ["H", 0.5, 0.8333, 0.3471], ["H", 0.6667, 0.6667, 0.3471], ["H", 0.6667, 0.1667, 0.3471], ["H", 0.8333, 0.5, 0.3471], ["H", 0.0, 0.8333, 0.3471], ["H", 1.0, 0.3333, 0.3471], ["Ga", 0.9935, 0.4935, 0.9987], ["Ga", 0.1629, 0.8339, 0.9989], ["Ga", 0.9912, 0.9956, 0.0017], ["Ga", 0.1593, 0.3302, 0.0009], ["Ga", 0.3281, 0.6661, 0.0048], ["Ga", 0.3291, 0.1649, 0.9984], ["Ga", 0.4931, 0.4961, 0.0019], ["Ga", 0.6629, 0.8307, 0.003], ["Ga", 0.4969, 0.9996, 0.9988], ["Ga", 0.6649, 0.3311, 0.9994], ["Ga", 0.8281, 0.6566, 0.9961], ["Ga", 0.8284, 0.164, 0.9972], ["N", 0.1599, 0.6666, 0.0143], ["N", 0.3298, 0.0005, 0.0128], ["N", 0.1631, 0.1632, 0.0132], ["N", 0.3261, 0.4962, 0.0154], ["N", 0.4967, 0.835, 0.0151], ["N", 0.4955, 0.3295, 0.0129], ["N", 0.6639, 0.6616, 0.0135], ["N", 0.8277, 0.9999, 0.0146], ["N", 0.6638, 0.1643, 0.0133], ["N", 0.8295, 0.496, 0.0137], ["N", 0.994, 0.8281, 0.013], ["N", 0.9932, 0.3272, 0.014], ["Ga", 0.1643, 0.6666, 0.0565], ["Ga", 0.3329, 0.0, 0.0557], ["Ga", 0.1667, 0.1663, 0.0561], ["Ga", 0.3321, 0.4989, 0.0573], ["Ga", 0.5002, 0.835, 0.057], ["Ga", 0.4998, 0.3322, 0.056], ["Ga", 0.6677, 0.6658, 0.0561], ["Ga", 0.833, 0.0015, 0.0566], ["Ga", 0.6671, 0.1665, 0.0556], ["Ga", 0.8332, 0.5, 0.0557], ["Ga", 0.9988, 0.8315, 0.0556], ["Ga", 0.9984, 0.3324, 0.056], ["N", 0.0, 0.5, 0.0702], ["N", 0.1667, 0.8333, 0.0702], ["N", 0.0, 0.0, 0.0702], ["N", 0.1667, 0.3333, 0.0702], ["N", 0.3333, 0.6667, 0.0702], ["N", 0.3333, 0.1667, 0.0702], ["N", 0.5, 0.5, 0.0702], ["N", 0.6667, 0.8333, 0.0702], ["N", 0.5, 0.0, 0.0702], ["N", 0.6667, 0.3333, 0.0702], ["N", 0.8333, 0.6667, 0.0702], ["N", 0.8333, 0.1667, 0.0702], ["Ga", 0.0, 0.5, 0.1126], ["Ga", 0.1667, 0.8333, 0.1126], ["Ga", 0.0, 0.0, 0.1126], ["Ga", 0.1667, 0.3333, 0.1126], ["Ga", 0.3333, 0.6667, 0.1126], ["Ga", 0.3333, 0.1667, 0.1126], ["Ga", 0.5, 0.5, 0.1126], ["Ga", 0.6667, 0.8333, 0.1126], ["Ga", 0.5, 0.0, 0.1126], ["Ga", 0.6667, 0.3333, 0.1126], ["Ga", 0.8333, 0.6667, 0.1126], ["Ga", 0.8333, 0.1667, 0.1126], ["N", 0.1667, 0.6667, 0.1265], ["N", 0.3333, 1.0, 0.1265], ["N", 0.1667, 0.1667, 0.1265], ["N", 0.3333, 0.5, 0.1265], ["N", 0.5, 0.8333, 0.1265], ["N", 0.5, 0.3333, 0.1265], ["N", 0.6667, 0.6667, 0.1265], ["N", 0.8333, 1.0, 0.1265], ["N", 0.6667, 0.1667, 0.1265], ["N", 0.8333, 0.5, 0.1265], ["N", 0.0, 0.8333, 0.1265], ["N", 1.0, 0.3333, 0.1265], ["Ga", 0.1667, 0.6667, 0.1689], ["Ga", 0.3333, 1.0, 0.1689], ["Ga", 0.1667, 0.1667, 0.1689], ["Ga", 0.3333, 0.5, 0.1689], ["Ga", 0.5, 0.8333, 0.1689], ["Ga", 0.5, 0.3333, 0.1689], ["Ga", 0.6667, 0.6667, 0.1689], ["Ga", 0.8333, 1.0, 0.1689], ["Ga", 0.6667, 0.1667, 0.1689], ["Ga", 0.8333, 0.5, 0.1689], ["Ga", 0.0, 0.8333, 0.1689], ["Ga", 1.0, 0.3333, 0.1689], ["N", 0.0, 0.5, 0.1828], ["N", 0.1667, 0.8333, 0.1828], ["N", 0.0, 0.0, 0.1828], ["N", 0.1667, 0.3333, 0.1828], ["N", 0.3333, 0.6667, 0.1828], ["N", 0.3333, 0.1667, 0.1828], ["N", 0.5, 0.5, 0.1828], ["N", 0.6667, 0.8333, 0.1828], ["N", 0.5, 0.0, 0.1828], ["N", 0.6667, 0.3333, 0.1828], ["N", 0.8333, 0.6667, 0.1828], ["N", 0.8333, 0.1667, 0.1828], ["Ga", 0.0, 0.5, 0.2252], ["Ga", 0.1667, 0.8333, 0.2252], ["Ga", 0.0, 0.0, 0.2252], ["Ga", 0.1667, 0.3333, 0.2252], ["Ga", 0.3333, 0.6667, 0.2252], ["Ga", 0.3333, 0.1667, 0.2252], ["Ga", 0.5, 0.5, 0.2252], ["Ga", 0.6667, 0.8333, 0.2252], ["Ga", 0.5, 0.0, 0.2252], ["Ga", 0.6667, 0.3333, 0.2252], ["Ga", 0.8333, 0.6667, 0.2252], ["Ga", 0.8333, 0.1667, 0.2252], ["N", 0.1667, 0.6667, 0.2391], ["N", 0.3333, 1.0, 0.2391], ["N", 0.1667, 0.1667, 0.2391], ["N", 0.3333, 0.5, 0.2391], ["N", 0.5, 0.8333, 0.2391], ["N", 0.5, 0.3333, 0.2391], ["N", 0.6667, 0.6667, 0.2391], ["N", 0.8333, 1.0, 0.2391], ["N", 0.6667, 0.1667, 0.2391], ["N", 0.8333, 0.5, 0.2391], ["N", 0.0, 0.8333, 0.2391], ["N", 1.0, 0.3333, 0.2391], ["H", 0.3333, 1.0, 0.2612], ["H", 0.1667, 0.1667, 0.2612], ["H", 0.3333, 0.5, 0.2612], ["H", 0.5, 0.8333, 0.2612], ["H", 0.6667, 0.6667, 0.2612], ["H", 0.6667, 0.1667, 0.2612], ["H", 0.8333, 0.5, 0.2612], ["H", 0.0, 0.8333, 0.2612], ["H", 1.0, 0.3333, 0.2612], ["O", 0.4892, 0.6105, 0.805], ["O", 0.0846, 0.5669, 0.6945], ["N", 0.034, 0.3499, 0.737], ["N", 0.9036, 0.8378, 0.7111], ["Al", 0.2736, 0.2556, 0.8454], ["N", 0.535, 0.5009, 0.7596], ["Al", 0.6712, 0.1813, 0.6694], ["N", 0.0269, 0.4927, 0.9589], ["O", 0.4489, 0.4929, 0.9622], ["O", 0.9916, 0.1705, 0.6859], ["Al", 0.4753, 0.2269, 0.8232], ["Hf", 0.9313, 0.9475, 0.8248], ["N", 0.9719, 0.5972, 0.8242], ["N", 0.3567, 0.1857, 0.6507], ["Al", 0.1672, 0.2958, 0.7326], ["Al", 0.7341, 0.8286, 0.7188], ["Al", 0.5648, 0.2672, 0.723], ["O", 0.7849, 0.6231, 0.7811], ["Al", 0.311, 0.3334, 0.9444], ["N", 0.3577, 0.6976, 0.6552], ["O", 0.14, 0.9709, 0.9089], ["O", 0.3176, 0.3816, 0.9083], ["Al", 0.2052, 0.7913, 0.7429], ["O", 0.2397, 0.3544, 0.7669], ["N", 0.8344, 0.6414, 0.9551], ["Al", 0.8055, 0.6721, 0.6906], ["N", 0.745, 0.8425, 0.8067], ["Al", 0.0558, 0.9892, 0.877], ["O", 0.6745, 0.9742, 0.912], ["O", 0.8313, 0.1087, 0.7634], ["Hf", 0.967, 0.8277, 0.9378], ["O", 0.5119, 0.1409, 0.9134], ["Al", 0.3929, 0.4402, 0.7874], ["O", 0.5341, 0.137, 0.6976], ["N", 0.3757, 0.8624, 0.7658], ["O", 0.6074, 0.8189, 0.8665], ["O", 0.6295, 0.3326, 0.8015], ["Hf", 0.4683, 0.5099, 0.7178], ["O", 0.1873, 0.5783, 0.8648], ["N", 0.1711, 0.8305, 0.9559], ["N", 0.9998, 0.0075, 0.6477], ["Al", 0.7831, 0.9672, 0.9429], ["Al", 0.7192, 0.9593, 0.7824], ["O", 0.4185, 0.5393, 0.8624], ["O", 0.1744, 0.8267, 0.8532], ["Al", 0.0096, 0.3312, 0.9437], ["O", 0.6075, 0.2107, 0.8472], ["O", 0.738, 0.967, 0.6976], ["N", 0.5256, 0.0121, 0.6512], ["O", 0.6317, 0.0353, 0.8033], ["Al", 0.9854, 0.6921, 0.8572], ["Hf", 0.1856, 0.1874, 0.6695], ["Al", 0.4967, 0.6915, 0.839], ["O", 0.8256, 0.1575, 0.6462], ["O", 0.9303, 0.8174, 0.8612], ["O", 0.3343, 0.6809, 0.964], ["N", 0.8278, 0.1593, 0.9545], ["Al", 0.4561, 0.7737, 0.7456], ["Al", 0.9548, 0.5668, 0.6699], ["O", 0.2787, 0.3371, 0.7034], ["O", 0.0421, 0.6502, 0.7564], ["O", 0.6446, 0.6635, 0.7002], ["O", 0.962, 0.1502, 0.8145], ["Al", 0.5127, 0.8295, 0.8991], ["Al", 0.9853, 0.215, 0.8517], ["Al", 0.0579, 0.4996, 0.8326], ["Al", 0.0725, 0.9725, 0.7256], ["Al", 0.236, 0.4587, 0.8835], ["O", 0.5383, 0.3789, 0.6996], ["N", 0.9114, 0.3331, 0.8516], ["O", 0.9441, 0.9632, 0.9626], ["Al", 0.3505, 0.0341, 0.7671], ["O", 0.4029, 0.7923, 0.8333], ["N", 0.3724, 0.633, 0.72], ["N", 0.1567, 0.0692, 0.8442], ["O", 0.7209, 0.3765, 0.7434], ["O", 0.8868, 0.3597, 0.7858], ["Al", 0.0388, 0.881, 0.6651], ["N", 0.8298, 0.2817, 0.6956], ["O", 0.6401, 0.8199, 0.9629], ["O", 0.1517, 0.3107, 0.9598], ["N", 0.9227, 0.0456, 0.8681], ["O", 0.1846, 0.8689, 0.6478], ["N", 0.8999, 0.6927, 0.6544], ["Al", 0.4933, 0.5268, 0.8968], ["Al", 0.4794, 0.6657, 0.9505], ["Al", 0.5283, 0.85, 0.6566], ["O", 0.1341, 0.3275, 0.647], ["O", 0.3659, 0.8534, 0.8961], ["O", 0.0406, 0.8619, 0.8031], ["Al", 0.6625, 0.4451, 0.7712], ["O", 0.9695, 0.4527, 0.6457], ["Al", 0.1966, 0.9507, 0.8257], ["O", 0.0556, 0.115, 0.7379], ["Hf", 0.9275, 0.4579, 0.729], ["N", 0.4638, 0.6612, 0.9131], ["O", 0.4484, 0.1908, 0.7509], ["Al", 0.9344, 0.4212, 0.8887], ["O", 0.5309, 0.4948, 0.6477], ["O", 0.4238, 0.2648, 0.8614], ["O", 0.1831, 0.9384, 0.7498], ["O", 0.8483, 0.5458, 0.7005], ["O", 0.3206, 0.1758, 0.9555], ["O", 0.4986, 0.0303, 0.959], ["N", 0.1749, 0.0176, 0.6921], ["Al", 0.8464, 0.0127, 0.6633], ["Hf", 0.033, 0.3038, 0.7819], ["Al", 0.7424, 0.4767, 0.9336], ["N", 0.6368, 0.8165, 0.7534], ["Al", 0.6639, 0.1774, 0.9398], ["O", 0.6595, 0.317, 0.6487], ["Al", 0.2831, 0.7644, 0.8632], ["O", 0.7751, 0.3354, 0.9109], ["O", 0.3716, 0.3105, 0.8124], ["O", 0.6722, 0.3281, 0.9593], ["Al", 0.6518, 0.6866, 0.7814], ["Hf", 0.587, 0.2939, 0.8847], ["O", 0.8335, 0.8726, 0.9155], ["N", 0.369, 0.0394, 0.808], ["Hf", 0.3422, 0.9988, 0.6765], ["O", 0.1659, 0.3165, 0.8588], ["Al", 0.1718, 0.6628, 0.9529], ["Al", 0.5226, 0.347, 0.6616], ["Hf", 0.3238, 0.0082, 0.9316], ["Al", 0.2727, 0.6636, 0.6911], ["Hf", 0.7532, 0.2509, 0.8165], ["Al", 0.4446, 0.9211, 0.8047], ["N", 0.6204, 0.4712, 0.905], ["O", 0.2811, 0.8253, 0.7065], ["O", 0.9569, 0.5919, 0.8891], ["O", 0.0611, 0.3862, 0.9066], ["O", 0.6894, 0.8662, 0.6462], ["Al", 0.9734, 0.3081, 0.6648], ["Hf", 0.8756, 0.155, 0.7212], ["Al", 0.7665, 0.9221, 0.8852], ["Al", 0.9629, 0.6783, 0.7908], ["O", 0.149, 0.4572, 0.8081]]}, "definitions": "The barrier for holes is the channel's valence edge less the insulator's, and that for electrons is the insulator's conduction edge less the channel's. By our own rule, the glass's valence edge passes over one filled level for every 20 anions, which in oxides usually puts it 0.2 to 0.7 eV under the highest, and with nitrogen can put it further. Its conduction edge passes over up to as many empty levels that are spread over fewer than ten atoms.", "run_times": ["r²SCAN and HSE06 on the channel's crystal (4 atoms): 11 s on 16 vCPUs (Intel Xeon).", "melt, quench and vibrations of the glass with PET-MAD, 6 runs (122 atoms): 2,250 to 2,827 s each on 4 vCPUs (AMD EPYC).", "r²SCAN relaxation of the glass in the DFT code, 6 runs (122 atoms): 107 to 563 s each on 16 vCPUs (AMD EPYC, Intel Xeon).", "levels of the glass in the DFT code, once with HSE06 and twice with dielectric-dependent PBE0, 6 runs (122 atoms): 237 to 898 s each on 16 vCPUs (AMD EPYC, Intel Xeon).", "melt and quench of the insulator on the channel with PET-MAD, 10 runs (305 atoms): 1,563 to 2,465 s each on 16 vCPUs (AMD EPYC).", "r²SCAN relaxation of the stack in the DFT code, 10 runs (395 atoms): 376 to 1,058 s each on 16 vCPUs (AMD EPYC, Intel Xeon)."]}